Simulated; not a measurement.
{"material": "amorphous Sb₂₉As₂₁Se₃₂Te₁₈", "family": "selector and phase-change alloys", "design": {"base": "Se", "second": "Te", "second_percent": 18, "third": "Sb", "third_percent": 29, "fourth": "As", "fourth_percent": 21}, "nominal_atomic_percent": {"As": 21.0, "Sb": 29.0, "Se": 32.0, "Te": 18.0}, "method": "One cell of this glass, which learned potentials quenched from the melt and DFT then relaxed. One cell's values scatter about the glass's. The melts were cooled under a load, which was chosen to bring six trial glasses near their measured densities. So fast a quench leaves more disorder than a real glass has, and the composition may really crystallise or unmix. VASP then calculated the cells in r²SCAN+rVV10 at one k-point, without spin. A cell counts as relaxed if no force is over 0.15 eV/Å. A learned potential proposes how the ions follow a strain or a field, and directions in which it slides are pinned. That can leave one cell's modulus a fifth too high. The moduli are Voigt's averages, an upper bound. Neighbours are counted within 0.4 Å of the sum of their covalent radii but not across four-membered rings, and their means are over the atoms. The mean bond length averages each kind of bond's median. The formation energy is from the elements' crystals and molecules, whose runs had their own cutoff and k-meshes, with no correction. The electrons' responses are plain r²SCAN's. The spectrum is of independent electrons on a finer mesh, with the empty bands raised by HSE06's shift. Tauc's line is fitted where α is 100,000 to 400,000 per cm. The index is at 1550 nm, from that spectrum alone. The index leaves out the defects' absorption, below the Tauc gap or under 0.25 eV in r²SCAN. A nearly gapless cell's index can be a fifth from the others'.", "check_against_measurements": {"summary": "Against measurements on chalcogenide films and glasses, this method's mean error, and its root-mean-square error in a change, were: density 3% low and 4% (32 cases, and 1 with no value); Young's modulus 14% low and 20% (32 cases); index 7% high and 11% (18 cases); dielectric constant κ 4% high and 24% (8 cases, and 2 with no value); Tauc gap 22% low and 29% (27 cases). Over amorphous materials of all sorts, they were 1% high and 2% for 50 bond lengths, and 1% high and 13% for 53 coordination numbers. Between like materials the Tauc gap did no better than predicting no change. There were too few cases to judge dielectric constant κ. No formation energy or thermal conductivity was compared.", "properties": {"density": {"bar": "met", "least_change_taken_as_resolved": "10%"}, "Young's modulus": {"bar": "missed, with an error in a change of 20%, against a bar of 13% and 44% for predicting no change", "least_change_taken_as_resolved": "22%"}, "refractive index": {"bar": "missed, with an error in a change of 11%, against a bar of 3.5% and 22% for predicting no change", "least_change_taken_as_resolved": "13%"}, "mean bond length": {"bar": "missed, with an error in a change of 2.7% among films, against a bar of 2% and 22% for predicting no change", "least_change_taken_as_resolved": "4%"}, "mean coordination number": {"bar": "missed, with an error in a change of 13% (15% among films), against a bar of 10% and 69% for predicting no change", "least_change_taken_as_resolved": "17%"}}, "failed": {"Tauc gap, between like materials": "an error in a change of 29%, against a bar of 9% and 24% for predicting no change"}}, "atoms_in_the_cell": {"As": 21, "Sb": 29, "Se": 32, "Te": 18}, "density_g_per_cm3": 5.392, "youngs_modulus_gpa": 19.456, "mean_coordination": 2.66, "mean_bond_length_angstrom": 2.678, "formation_energy_ev_per_atom": -0.041, "bulk_modulus_gpa": 17.342, "shear_modulus_gpa": 7.409, "failures": [], "structure_from_the_learned_potential": {"cubic_cell_side_angstrom": 14.412, "positions_angstrom": {"As": [[4.264, 3.635, 2.672], [8.96, 0.425, 7.933], [10.395, 7.932, 11.777], [3.796, 13.488, 6.531], [2.61, 5.406, 11.926], [10.863, 5.652, 12.408], [2.407, 8.104, 9.123], [2.105, 2.474, 2.734], [3.969, 7.92, 0.178], [2.799, 5.747, 0.018], [4.432, 8.543, 12.218], [0.214, 4.605, 11.876], [0.169, 8.572, 5.557], [2.052, 9.52, 0.257], [4.802, 4.254, 0.345], [11.772, 6.197, 4.411], [2.152, 7.804, 11.59], [2.232, 10.549, 2.536], [5.616, 9.89, 3.479], [3.345, 2.707, 6.742], [13.744, 6.188, 10.183]], "Sb": [[6.934, 5.899, 0.827], [9.133, 4.637, 6.676], [7.048, 12.061, 14.161], [0.809, 5.565, 7.809], [5.548, 1.251, 3.037], [12.425, 13.416, 9.775], [1.83, 13.374, 13.786], [12.608, 2.504, 3.108], [4.936, 10.113, 6.127], [3.707, 1.94, 12.64], [13.112, 8.398, 11.713], [13.303, 8.904, 1.571], [8.556, 11.22, 8.451], [11.497, 13.642, 5.11], [5.757, 13.782, 10.326], [6.797, 8.049, 9.288], [9.957, 14.021, 1.422], [1.407, 11.759, 9.922], [10.43, 9.582, 13.958], [8.891, 10.653, 2.932], [4.115, 7.668, 3.215], [5.146, 4.42, 5.531], [11.505, 4.718, 9.871], [1.31, 3.44, 5.154], [10.855, 9.71, 5.992], [6.646, 3.063, 9.745], [0.581, 2.322, 10.451], [9.367, 1.796, 12.643], [8.561, 3.869, 2.239]], "Se": [[10.77, 8.131, 1.75], [6.665, 5.18, 7.618], [6.668, 1.273, 11.896], [9.37, 6.407, 4.688], [7.778, 10.09, 10.67], [3.509, 0.312, 4.357], [7.437, 12.8, 2.292], [6.012, 12.553, 6.42], [2.551, 11.538, 6.045], [12.107, 4.05, 5.29], [7.928, 9.56, 0.365], [11.14, 11.785, 2.18], [10.037, 0.96, 3.946], [3.187, 11.135, 13.341], [0.496, 9.526, 8.797], [3.24, 14.343, 10.902], [10.055, 6.385, 8.459], [4.35, 11.623, 2.475], [12.551, 1.376, 10.979], [11.098, 10.435, 8.477], [5.869, 0.998, 8.295], [11.4, 0.534, 7.438], [9.282, 12.919, 13.277], [0.169, 13.4, 8.321], [9.418, 12.031, 5.472], [2.946, 4.248, 8.641], [12.658, 7.366, 6.501], [9.152, 2.525, 9.16], [8.097, 1.862, 0.586], [1.252, 2.022, 13.367], [9.037, 13.53, 9.932], [6.485, 6.578, 3.337]], "Te": [[4.387, 0.09, 0.246], [12.714, 0.42, 0.612], [13.299, 10.719, 4.776], [7.081, 2.339, 5.224], [4.479, 9.797, 9.295], [8.493, 4.508, 12.277], [0.263, 4.021, 1.706], [0.713, 12.593, 1.893], [3.508, 7.2, 5.938], [13.679, 3.245, 8.023], [11.067, 4.784, 1.269], [13.779, 6.881, 14.038], [14.34, 0.958, 4.844], [7.661, 8.892, 6.569], [13.93, 12.001, 11.997], [0.402, 7.221, 3.262], [5.899, 6.471, 11.787], [11.966, 2.805, 13.799]]}}, "structure_relaxed_by_dft": {"cubic_cell_side_angstrom": 14.514, "positions_angstrom": {"As": [[4.3, 3.732, 2.636], [9.004, 0.401, 8.045], [10.439, 8.035, 11.829], [3.94, 13.601, 6.589], [2.584, 5.433, 11.99], [10.955, 5.759, 12.545], [2.437, 8.146, 9.2], [2.135, 2.528, 2.684], [3.938, 7.966, 0.174], [2.803, 5.774, 14.507], [4.373, 8.588, 12.349], [0.16, 4.668, 11.948], [0.157, 8.563, 5.58], [2.008, 9.593, 0.269], [4.842, 4.319, 0.296], [11.832, 6.252, 4.435], [2.091, 7.849, 11.671], [2.314, 10.573, 2.567], [5.687, 9.903, 3.523], [3.396, 2.719, 6.715], [13.866, 6.224, 10.196]], "Sb": [[6.969, 6.0, 0.74], [9.286, 4.604, 6.746], [7.141, 12.203, 14.369], [0.77, 5.426, 7.726], [5.628, 1.33, 3.021], [12.437, 13.51, 9.962], [1.785, 13.425, 13.95], [12.698, 2.483, 3.131], [4.963, 10.214, 6.15], [3.668, 1.955, 12.739], [13.179, 8.435, 11.722], [13.34, 9.013, 1.56], [8.616, 11.314, 8.532], [11.651, 13.785, 5.169], [5.878, 13.955, 10.357], [6.777, 8.147, 9.379], [10.069, 14.17, 1.425], [1.307, 11.788, 10.134], [10.455, 9.644, 14.055], [9.085, 10.807, 3.013], [4.174, 7.654, 3.329], [5.268, 4.358, 5.508], [11.572, 4.821, 10.018], [1.396, 3.554, 5.101], [10.945, 9.746, 6.089], [6.759, 3.159, 9.744], [0.579, 2.333, 10.563], [9.303, 1.768, 12.658], [8.49, 3.867, 2.142]], "Se": [[10.808, 8.18, 1.716], [6.794, 5.215, 7.567], [6.637, 1.363, 11.961], [9.466, 6.425, 4.786], [7.806, 10.158, 10.732], [3.636, 0.571, 4.548], [7.598, 12.941, 2.389], [6.119, 12.589, 6.321], [2.595, 11.779, 6.054], [12.295, 4.081, 5.282], [7.975, 9.703, 0.423], [11.275, 11.934, 2.153], [10.152, 0.979, 4.013], [3.17, 11.21, 13.451], [0.566, 9.59, 8.822], [3.342, 14.425, 11.056], [10.106, 6.406, 8.547], [4.467, 11.588, 2.361], [12.627, 1.411, 11.051], [11.148, 10.479, 8.584], [5.956, 1.089, 8.315], [11.457, 0.461, 7.534], [9.366, 13.031, 13.41], [0.064, 13.393, 8.495], [9.614, 12.097, 5.504], [2.901, 4.23, 8.684], [12.726, 7.34, 6.514], [9.276, 2.518, 9.247], [8.049, 1.856, 0.533], [1.194, 1.945, 13.382], [9.072, 13.672, 10.093], [6.573, 6.638, 3.274]], "Te": [[4.27, 0.18, 0.358], [12.845, 0.377, 0.587], [13.376, 10.705, 4.838], [7.24, 2.301, 5.208], [4.445, 9.9, 9.336], [8.575, 4.549, 12.317], [0.228, 4.051, 1.717], [0.828, 12.66, 2.024], [3.78, 7.104, 6.035], [13.641, 3.201, 8.12], [11.126, 4.587, 1.357], [13.8, 6.969, 14.103], [0.01, 1.077, 4.97], [7.687, 9.069, 6.614], [13.879, 11.99, 12.171], [0.41, 7.347, 3.223], [5.81, 6.535, 11.741], [11.98, 2.741, 13.9]]}}, "run_times": ["melt and quench on a learned NEP in LAMMPS, and an anneal on PET-MAD-S 1.6, 6 runs (100 atoms): 994 to 1,260 s each on 4 vCPUs (AMD EPYC).", "r²SCAN+rVV10 relaxation in VASP, 6 runs (100 atoms): 467 to 1,822 s each on 16 vCPUs (AMD EPYC, Intel Xeon).", "r²SCAN response to a field in VASP, 4 runs (100 atoms): 1,125 to 6,830 s each on 16 vCPUs (AMD EPYC, Intel Xeon).", "r²SCAN+rVV10 elastic constants in VASP, 6 runs (100 atoms): 526 to 1,027 s each on 16 vCPUs (AMD EPYC, Intel Xeon).", "HSE06 levels in VASP, 4 runs (100 atoms): 186 to 325 s each on 16 vCPUs (AMD EPYC, Intel Xeon).", "r²SCAN optical spectrum in VASP, 4 runs (100 atoms): 519 to 795 s each on 16 vCPUs (AMD EPYC).", "r²SCAN+rVV10 force constants in VASP, 3 runs (100 atoms): 493 to 1,014 s each on 16 vCPUs (AMD EPYC)."]}